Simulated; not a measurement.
{"formula": "IBr4", "space_group": "P1", "property": "orbital make-up of the electronic states", "method": {"name": "r²SCAN+rVV10, with Löwdin's projections of the states", "program": "our DFT code", "known_error": "In our tests on 61 crystals, our DFT code and VASP agreed within 0.05 eV on a centre and 1 point on a share nine times in ten, but another choice of orbitals often changes a share by 10 to 60% of itself, and typically moves a centre by 0.1 eV, or by 0.3 for an early metal's d and 0.7 for a metal's p."}, "notes": ["Our DFT code projects the states on free atoms' orbitals, made orthogonal by Löwdin's method, and our own script averages over energy, so counts and shares are approximate.", "A shell's centre is the mean energy of the middle 80% of its filled states, over all its element's atoms, and its marks are the means around their 10% and 90% points. Its count includes its share of the bonds, so a formally empty shell has one too.", "Energies are from the valence-band top, and states are counted down to −17 eV. A shell may have gaps between its marks, so its centre is a mean and needn't be a level. Weight in a distant band can pull a mark far out, and the centre too.", "The shares of the highest filled and the lowest empty state are means over any states that are degenerate with them. Those within 0.3 eV can differ, since a flatter band nearby can outweigh that state.", "The rest of the states lies in shells that aren't named, such as most elements' outer s, or in no orbital, as between the atoms.", "These states are calculated without spin–orbit coupling, which would split Br 4p and I 5p.", "The remaining notes are on the crystal's structure and ground state.", "With spin–orbit coupling a gap in r²SCAN+rVV10 is usually too narrow, so it needn't be nearer the real one than the gap without."], "caution": "The crystal's structure or ground state is in some doubt; see the notes after the results.", "structure": {"cell": {"a": 5.517, "b": 7.163, "c": 9.387, "alpha": 98.25, "beta": 101.26, "gamma": 97.86}, "sites": [["I", "1a", 0, 0, 0], ["I", "1a", 0.274, 0.503, 0.4969], ["Br", "1a", 0.009, 0.1628, 0.4283], ["Br", "1a", 0.2584, 0.9349, 0.7876], ["Br", "1a", 0.2385, 0.3366, 0.0898], ["Br", "1a", 0.5339, 0.8787, 0.5934], ["Br", "1a", 0.5321, 0.7555, 0.1695], ["Br", "1a", 0.686, 0.5722, 0.9193], ["Br", "1a", 0.8042, 0.3889, 0.7187], ["Br", "1a", 0.9048, 0.6415, 0.3406]], "relaxed_in": "r²SCAN+rVV10", "starting_structure": "a calculated one from the Alexandria database"}, "values": {"filled_shells": {"I 5p": {"electrons_per_atom": 4.5, "centre_eV": -2.82, "lower_mark_eV": -5.9, "upper_mark_eV": -0.3}, "Br 4p": {"electrons_per_atom": 5.1, "centre_eV": -2.01, "lower_mark_eV": -4.8, "upper_mark_eV": -0.5}}, "shares_within_0.3_eV_of_the_valence_band_top_percent": {"Br 4p": 65, "I 5p": 33, "the rest": 1}, "shares_within_0.3_eV_of_the_conduction_band_bottom_percent": {"Br 4p": 64, "I 5p": 32, "the rest": 5}, "shares_of_the_highest_filled_state_percent": {"Br 4p": 63, "I 5p": 37, "the rest": 1}, "shares_of_the_lowest_empty_state_percent": {"Br 4p": 65, "I 5p": 29, "the rest": 6}}, "ground_state": {"method": "r²SCAN+rVV10", "program": "our DFT code", "energy_above_hull_meV_per_atom": 24, "magnetic_order": "none"}, "notes_on_the_results": {"notes": ["The remaining notes are on the crystal's structure and ground state.", "The crystal's relaxation moved far from the starting structure.", "In our tests on crystals of molecules, so narrow a gap in r²SCAN+rVV10 was typically 25 to 40% narrower than HSE06's, which may itself be too narrow."]}, "run_times": {"this_property": ["Our DFT code, r²SCAN+rVV10 single point with density of states (10 atoms, 60 k-points, 528-point k-mesh for the density of states): 96 s on 16 vCPUs (Intel Xeon)."]}}